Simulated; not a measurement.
{"series": "Loss of NiPr2 from Zr(NiPr2)Z3 as a radical, in the gas", "what_changes": "the ligand Z, which stays", "about": "These values are gathered from the members' own records, and the series may have further members that aren't given here. A pair of members is compared in the methods that have both. The methods disagree on it if two put it in opposite orders, each by more than any stated margin, and it's otherwise too close to tell if one is within that margin. Signs are counted likewise. A percentage is null where the mean size is within the margin. Agreement between methods doesn't show that they're right.", "quantities": [{"quantity": "the reaction's enthalpy at 298 K, in kJ/mol", "methods_and_checks": ["Single points, in Gaussian bases, on PBE0-D3(BJ) structures, with shared vibrational and spin–orbit terms. CCSD(T) is in a triple-zeta basis, with MP2's correction to quadruple zeta. A member may never have been made. The check that follows covers only the members that are marked as within it. On 30 measured transition metals' bond enthalpies (nearly all to F, Cl or methyl, and none of them to Zr or Hf), ωB97M-V is off by a mean of 18 kJ/mol (4.8%), and passes the marks that were set beforehand."], "members": [{"member": "ZrCl3(NiPr2) (Z = Cl)", "ωB97M-V": 381.2, "PBE0-D3(BJ)": 374.4, "r²SCAN-D4": 364.1, "ωB97M(2)": 391.2, "CCSD(T)": 392.8}, {"member": "Zr(NMe2)3(NiPr2) (Z = NMe2, dimethylamido)", "ωB97M-V": 374.2, "PBE0-D3(BJ)": 354.3, "r²SCAN-D4": 340.7, "ωB97M(2)": 375.3}, {"member": "Zr(NiPr2)4 (Z = NiPr2, diisopropylamido)", "note": "Without the double hybrid the functionals' values of the reaction energy still span 48 kJ/mol, and no CCSD(T) decides between them.", "ωB97M-V": 344.4, "PBE0-D3(BJ)": 318.5, "r²SCAN-D4": 296.8, "ωB97M(2)": 342.8}, {"member": "Zr(NiPr2)(OMe)3 (Z = OMe, methoxo)", "ωB97M-V": 354.8, "PBE0-D3(BJ)": 340.8, "r²SCAN-D4": 328.6, "ωB97M(2)": 356.6, "CCSD(T)": 360.4}], "agreement": {"margin": 4.0, "all methods": {"on_each_member's_sign": {"agree": 4, "disagree": 0}, "on_each_pair's_order": {"agree": 6, "disagree": 0}}, "PBE0-D3(BJ) against ωB97M-V": {"on_each_member's_sign": {"agree": 4, "disagree": 0}, "on_each_pair's_order": {"agree": 6, "disagree": 0}, "mean_difference": -16.6, "mean_absolute_difference_as_percent_of_the_mean_size": 4.6, "mean_absolute_difference_in_changes_between_members_as_percent_of_their_mean_size": 48.7}, "r²SCAN-D4 against ωB97M-V": {"on_each_member's_sign": {"agree": 4, "disagree": 0}, "on_each_pair's_order": {"agree": 6, "disagree": 0}, "mean_difference": -31.1, "mean_absolute_difference_as_percent_of_the_mean_size": 8.6, "mean_absolute_difference_in_changes_between_members_as_percent_of_their_mean_size": 76.1}, "ωB97M(2) against ωB97M-V": {"on_each_member's_sign": {"agree": 4, "disagree": 0}, "on_each_pair's_order": {"agree": 6, "disagree": 0}, "mean_difference": 2.83, "mean_absolute_difference_as_percent_of_the_mean_size": 1.0, "mean_absolute_difference_in_changes_between_members_as_percent_of_their_mean_size": 27.3}, "CCSD(T) against ωB97M-V": {"on_each_member's_sign": {"agree": 2, "disagree": 0}, "on_each_pair's_order": {"agree": 1, "disagree": 0}, "mean_difference": 8.6, "mean_absolute_difference_as_percent_of_the_mean_size": 2.3, "mean_absolute_difference_in_changes_between_members_as_percent_of_their_mean_size": 22.7}}}, {"quantity": "the length of the bond that breaks, in Å", "methods_and_checks": ["Relaxed in PBE0-D3(BJ), in the DFT code. On 33 measured gas-phase bond lengths, PBE0-D3(BJ) is off by a mean of 0.009 Å (0.5%), and passes the marks that were set beforehand."], "members": [{"member": "ZrCl3(NiPr2) (Z = Cl)", "PBE0-D3(BJ)": 1.967}, {"member": "Zr(NMe2)3(NiPr2) (Z = NMe2, dimethylamido)", "PBE0-D3(BJ)": 2.047}, {"member": "Zr(NiPr2)4 (Z = NiPr2, diisopropylamido)", "PBE0-D3(BJ)": 2.088}, {"member": "Zr(NiPr2)(OMe)3 (Z = OMe, methoxo)", "PBE0-D3(BJ)": 2.038}]}]}